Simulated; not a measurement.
{"material": "amorphous SiO₂/largely crystalline HfO₂ with an oxide layer of Gd", "family": "dipole layers between amorphous silica and largely crystalline hafnia", "design": {"dopant": "Gd", "codopant": null, "share": 50}, "added_cations_1e14_per_cm2": {"Gd": 7.26}, "method": "Learned potentials made this structure. NEP89 quenched the two films, and PET-MAD relaxed them, and then, with every mass set to 25 u, melted the middle of the stack at 5000 K, held it at 3200 K for 4.5 ps, cooled it to 1400 K in 9 ps and then to 100 K, and relaxed it. r²SCAN in VASP at 420 eV (PAW, Γ point, dipole correction) then relaxed it for up to 12 steps, towards 0.12 eV/Å. Atoms tagged 0 stayed where the potentials put them, and those tagged 2 moved as one body. A threshold shift is the vacuum step of a blank, which is the same stack with a layer of HfO₂, less this stack's. The learned potential is poor for open 4f shells, so it melted Y in place of Gd, and only the DFT relaxation tells the two apart. There Gd is trivalent, with its 4f electrons held in the core, so their levels are left out of the gap. Our DFT code has no PAW file of Eu, Gd or Yb with 4f in the core, so VASP calculated these cells. The undoped ones are our DFT code's.", "check_against_measurements": "This method missed its check: for six elements, differences between mean shifts were 0.32 V off, where 0.25 was allowed and predicting no change gives 0.44. That supports a large change's direction, and not its size. The other quantities are unchecked. Measured with Gd alone, in other stacks: about −0.35 V from a cap of unknown dose, though +0.11 V without the gate's silicon overlayer (Caraveo-Frescas et al., Applied Physics Letters, 2012).", "limits": "There is no silicon channel, gate metal or fixed charge, and the layer was put at the interface by hand. The potentials have no explicit long-range electrostatics. PET-MAD's energies favour large dipoles more than r²SCAN's do, so it probably exaggerates differences between layers. The slab's free faces can set its gap. The melt's height is fixed by an assumed volume for each oxide, which the added thickness mostly repeats.", "note": "This is one small glass. Its step scatters from glass to glass by 0.6 to 1.2 V, depending on the layer, so only the mean of many is a prediction. A state's shares are of its weight inside VASP's PAW spheres, and another division would give other shares.", "zero_of_the_shifts": "The blank only adds HfO₂ to HfO₂, which should shift nothing, yet its vacuum step lies 0.26 ± 0.05 V from that of the stack with no layer, for an unknown cause. So the zero of these shifts is unsure by about that much, and those from the blank were mostly more negative than the measured ones.", "threshold_shift_of_all_cells_V": {"mean": -0.396, "standard_error": 0.07, "cells": 127, "mean_from_the_stack_with_no_layer": -0.132}, "r2SCAN": {"vacuum_step_hafnia_less_silica_eV": 0.11, "slab_gap_eV": 3.5, "highest_filled_state_shares": {"Si": 0.0, "O": 0.94, "Hf": 0.06, "Gd": 0.0}, "lowest_empty_state_shares": {"Si": 0.04, "O": 0.13, "Hf": 0.0, "Gd": 0.83}, "threshold_shift_V": -1.653, "largest_force_left_eV_per_angstrom": 0.181, "dopants": {"Gd": {"effective_coordination_number": 4.92, "oxygen_bond_angstrom": 2.273, "share_of_its_oxygens_on_Si": 0.47, "share_of_its_oxygens_on_Hf": 0.59}}, "Si_O_Si_bridges": 41, "oxygens_on_one_Si": 14, "O_O_bonds": 0}, "structure_from_the_learned_potentials": {"cell_angstrom": [10.5, 10.5, 29.0], "elements": "Si O Si Si Si O O O O Si O O Si O O O O O Si O O Si O O Si Si O Si O Si O O O O Si O O Si O Si O O O Si Si O Si Si Si O Si O O O Si O O O O O O O O Si O O O O O Si O O Hf O Hf O O O O O O Hf O O O Hf Hf O Hf O O Hf Hf Hf O O Hf O Hf O O Hf Hf Hf O Hf O O O Hf O O Hf Hf Hf O O O O O O Hf O O Hf O O O O O O O O O O Hf O O Hf Hf O O O O O O O O Gd Gd Gd Gd O O O O O Gd Gd Gd O O O Gd", "tags": "00001001110001000001110011011001110110111000011011000011100110111100100022121212221221212222211121112112212222112212212112211122222111111211111111111111111111111111", "positions_angstrom": [[8.664, 9.329, 6.183], [10.185, 8.838, 6.122], [7.684, 6.596, 6.036], [7.259, 2.282, 8.462], [7.576, 8.594, 11.552], [2.057, 10.131, 6.104], [5.978, 1.662, 7.668], [0.994, 4.044, 12.402], [2.502, 4.254, 15.662], [1.932, 1.843, 9.02], [9.453, 3.037, 5.189], [3.985, 9.291, 7.579], [4.941, 5.082, 6.209], [9.731, 9.855, 9.972], [10.035, 4.465, 7.438], [1.264, 8.725, 8.168], [8.048, 9.364, 7.703], [1.68, 3.224, 8.235], [7.469, 8.053, 8.502], [3.727, 6.421, 12.113], [3.679, 7.242, 9.462], [3.049, 7.419, 13.236], [6.226, 5.941, 5.693], [8.746, 0.332, 5.572], [5.484, 4.857, 9.284], [3.382, 6.098, 10.577], [8.416, 2.32, 7.346], [8.763, 0.486, 10.634], [4.117, 4.685, 10.138], [5.539, 1.998, 6.122], [4.389, 0.881, 5.852], [9.759, 5.887, 11.722], [1.78, 5.898, 10.55], [8.035, 1.62, 9.712], [3.386, 0.126, 6.893], [0.648, 0.873, 8.746], [10.496, 4.531, 9.781], [2.026, 5.938, 6.056], [4.785, 0.482, 12.209], [4.866, 9.45, 11.807], [6.767, 3.748, 9.036], [6.88, 1.986, 5.199], [7.811, 8.13, 5.434], [4.512, 8.522, 8.88], [0.859, 4.606, 8.352], [9.392, 1.184, 11.978], [9.098, 1.292, 13.598], [1.22, 8.806, 6.546], [0.608, 5.053, 11.274], [6.376, 5.845, 10.164], [9.922, 4.499, 5.809], [8.8, 5.603, 5.414], [1.813, 5.718, 7.657], [5.887, 7.891, 8.362], [6.665, 0.587, 15.151], [10.474, 0.776, 14.379], [6.08, 8.363, 12.145], [4.932, 5.23, 7.812], [3.539, 5.602, 5.591], [1.785, 9.828, 10.63], [2.332, 2.126, 10.52], [0.9, 5.006, 5.293], [4.765, 9.447, 10.165], [0.8, 9.861, 9.395], [7.981, 7.809, 10.04], [7.482, 10.123, 11.09], [4.967, 3.49, 5.898], [1.839, 7.519, 5.803], [5.75, 1.908, 14.831], [8.409, 1.913, 5.775], [7.998, 6.759, 7.65], [3.024, 1.074, 8.137], [6.21, 5.215, 22.285], [7.322, 3.465, 21.995], [2.057, 1.495, 18.206], [10.043, 10.462, 21.797], [0.419, 0.179, 17.702], [7.652, 1.716, 23.809], [3.667, 7.044, 14.68], [4.844, 1.712, 23.761], [10.042, 3.458, 21.793], [3.546, 10.462, 23.384], [9.089, 5.24, 19.681], [2.074, 10.461, 21.992], [7.323, 10.467, 21.995], [0.489, 9.953, 15.81], [0.958, 1.712, 22.274], [1.007, 5.179, 20.18], [0.96, 8.712, 22.277], [2.402, 8.713, 23.806], [2.401, 1.715, 23.8], [8.798, 3.462, 23.382], [0.96, 5.211, 22.275], [9.343, 6.517, 16.519], [9.015, 7.508, 18.228], [3.716, 5.391, 18.539], [6.211, 8.716, 22.283], [5.643, 8.867, 20.132], [7.487, 4.748, 18.603], [5.527, 0.21, 17.951], [4.794, 10.465, 21.801], [10.406, 6.817, 19.487], [9.991, 7.06, 13.615], [8.797, 10.464, 23.384], [7.654, 5.213, 23.811], [10.126, 10.354, 19.646], [10.096, 1.713, 23.753], [4.844, 5.214, 23.76], [2.072, 6.962, 21.993], [6.208, 1.715, 22.284], [5.984, 1.64, 20.12], [10.451, 5.57, 14.884], [3.546, 6.961, 23.385], [3.544, 3.462, 23.384], [3.937, 2.94, 15.212], [10.041, 6.961, 21.793], [4.844, 8.712, 23.756], [3.336, 1.83, 19.664], [2.401, 5.212, 23.806], [8.306, 10.444, 19.157], [0.733, 6.464, 17.623], [8.8, 6.962, 23.385], [7.654, 8.718, 23.81], [6.128, 5.151, 20.103], [10.357, 3.56, 19.614], [0.614, 1.587, 20.084], [4.793, 6.962, 21.8], [10.096, 5.21, 23.75], [4.793, 3.462, 21.801], [2.073, 3.464, 21.988], [10.096, 8.707, 23.753], [3.075, 10.019, 18.502], [6.563, 6.258, 17.602], [0.591, 8.667, 20.1], [2.681, 2.261, 13.875], [4.104, 9.77, 16.711], [8.568, 2.811, 19.0], [7.322, 6.966, 22.0], [7.178, 1.404, 18.427], [4.604, 0.067, 19.745], [10.154, 8.248, 15.357], [1.015, 3.162, 18.032], [3.374, 1.648, 16.681], [5.756, 9.775, 15.414], [8.646, 4.652, 16.879], [7.577, 1.224, 16.39], [4.356, 7.839, 17.144], [7.806, 0.375, 13.982], [7.276, 3.493, 15.576], [8.405, 5.53, 9.93], [2.678, 6.095, 16.763], [5.135, 6.979, 19.175], [2.362, 9.686, 15.658], [5.399, 4.581, 15.256], [8.725, 8.205, 12.549], [7.999, 6.718, 14.977], [1.411, 7.401, 13.198], [5.852, 6.782, 15.546], [4.548, 3.624, 19.525], [0.777, 3.554, 14.442], [8.958, 2.823, 14.126], [3.545, 8.888, 12.653], [6.225, 3.278, 17.869], [2.656, 0.812, 12.117]]}, "structure_after_r2SCAN": {"cell_angstrom": [10.5, 10.5, 29.0], "elements": "Si O Si Si Si O O O O Si O O Si O O O O O Si O O Si O O Si Si O Si O Si O O O O Si O O Si O Si O O O Si Si O Si Si Si O Si O O O Si O O O O O O O O Si O O O O O Si O O Hf O Hf O O O O O O Hf O O O Hf Hf O Hf O O Hf Hf Hf O O Hf O Hf O O Hf Hf Hf O Hf O O O Hf O O Hf Hf Hf O O O O O O Hf O O Hf O O O O O O O O O O Hf O O Hf Hf O O O O O O O O Gd Gd Gd Gd O O O O O Gd Gd Gd O O O Gd", "tags": "00001001110001000001110011011001110110111000011011000011100110111100100022121212221221212222211121112112212222112212212112211122222111111211111111111111111111111111", "positions_angstrom": [[8.664, 9.329, 6.183], [10.185, 8.838, 6.122], [7.684, 6.596, 6.036], [7.259, 2.282, 8.462], [7.624, 8.612, 11.522], [2.057, 10.131, 6.104], [5.978, 1.662, 7.668], [1.093, 4.077, 12.392], [2.741, 4.239, 15.571], [1.932, 1.842, 9.023], [9.453, 3.037, 5.189], [3.985, 9.291, 7.579], [4.941, 5.082, 6.209], [9.71, 9.783, 9.837], [10.035, 4.465, 7.438], [1.264, 8.725, 8.168], [8.048, 9.364, 7.703], [1.68, 3.224, 8.235], [7.469, 8.053, 8.502], [3.709, 6.384, 12.026], [3.662, 7.241, 9.41], [3.049, 7.411, 13.128], [6.226, 5.941, 5.693], [8.746, 0.332, 5.572], [5.455, 4.835, 9.286], [3.34, 6.085, 10.499], [8.416, 2.32, 7.346], [8.806, 0.449, 10.521], [4.055, 4.66, 10.079], [5.539, 1.998, 6.122], [4.389, 0.881, 5.852], [9.755, 5.838, 11.693], [1.732, 5.916, 10.46], [8.052, 1.62, 9.68], [3.386, 0.126, 6.893], [0.652, 0.865, 8.748], [10.503, 4.47, 9.776], [2.026, 5.938, 6.056], [4.81, 0.484, 12.202], [4.912, 9.458, 11.788], [6.739, 3.732, 9.032], [6.88, 1.986, 5.199], [7.811, 8.13, 5.434], [4.512, 8.522, 8.88], [0.859, 4.606, 8.352], [9.555, 1.15, 11.781], [9.283, 1.246, 13.396], [1.22, 8.806, 6.546], [0.625, 5.023, 11.248], [6.334, 5.82, 10.18], [9.922, 4.499, 5.809], [8.8, 5.603, 5.414], [1.813, 5.718, 7.657], [5.887, 7.891, 8.362], [6.821, 0.565, 14.884], [10.66, 0.681, 14.132], [6.136, 8.38, 12.135], [4.932, 5.23, 7.812], [3.539, 5.602, 5.591], [1.756, 9.777, 10.619], [2.348, 2.095, 10.519], [0.9, 5.006, 5.293], [4.793, 9.449, 10.149], [0.798, 9.836, 9.373], [7.97, 7.782, 10.031], [7.508, 10.121, 10.996], [4.967, 3.49, 5.898], [1.839, 7.519, 5.803], [5.912, 1.893, 14.59], [8.409, 1.913, 5.775], [7.998, 6.759, 7.65], [3.024, 1.074, 8.137], [6.384, 5.124, 21.962], [7.496, 3.374, 21.671], [2.226, 1.374, 17.95], [10.217, 10.372, 21.474], [0.603, 0.071, 17.43], [7.826, 1.625, 23.485], [3.71, 7.016, 14.537], [5.017, 1.622, 23.437], [10.216, 3.367, 21.469], [3.72, 10.372, 23.06], [9.257, 5.118, 19.424], [2.248, 10.371, 21.668], [7.497, 10.377, 21.672], [0.64, 9.865, 15.571], [1.132, 1.622, 21.95], [1.173, 5.074, 19.862], [1.134, 8.622, 21.953], [2.575, 8.623, 23.483], [2.575, 1.624, 23.476], [8.972, 3.372, 23.058], [1.134, 5.12, 21.952], [9.416, 6.471, 16.392], [9.126, 7.484, 18.099], [3.922, 5.419, 18.276], [6.385, 8.626, 21.96], [5.866, 8.829, 19.839], [7.692, 4.577, 18.343], [5.706, 0.128, 17.654], [4.968, 10.375, 21.477], [10.523, 6.738, 19.281], [10.007, 7.013, 13.524], [8.971, 10.374, 23.06], [7.828, 5.123, 23.487], [10.294, 10.25, 19.355], [10.269, 1.623, 23.43], [5.018, 5.123, 23.436], [2.246, 6.872, 21.669], [6.381, 1.625, 21.961], [6.159, 1.551, 19.807], [10.663, 5.613, 14.806], [3.72, 6.871, 23.061], [3.718, 3.372, 23.06], [4.117, 2.927, 15.028], [10.215, 6.871, 21.47], [5.018, 8.622, 23.433], [3.492, 1.715, 19.401], [2.575, 5.122, 23.482], [8.485, 10.382, 18.859], [0.785, 6.41, 17.406], [8.974, 6.872, 23.061], [7.828, 8.628, 23.487], [6.332, 5.04, 19.789], [10.538, 3.463, 19.297], [0.787, 1.494, 19.764], [4.967, 6.872, 21.477], [10.27, 5.12, 23.426], [4.967, 3.372, 21.478], [2.247, 3.374, 21.665], [10.27, 8.617, 23.429], [3.258, 9.933, 18.2], [6.893, 6.136, 17.237], [0.781, 8.584, 19.809], [2.782, 2.3, 13.778], [4.289, 9.73, 16.426], [8.733, 2.714, 18.709], [7.496, 6.876, 21.677], [7.349, 1.306, 18.13], [4.786, -0.004, 19.45], [10.153, 8.232, 15.25], [1.17, 3.026, 17.689], [3.569, 1.572, 16.451], [5.909, 9.748, 15.109], [8.911, 4.53, 16.66], [7.759, 1.157, 16.117], [4.63, 7.822, 16.865], [7.963, 0.348, 13.718], [7.453, 3.519, 15.292], [8.39, 5.486, 9.916], [2.778, 6.141, 16.566], [5.448, 6.935, 18.863], [2.51, 9.606, 15.399], [5.536, 4.56, 14.947], [8.816, 8.257, 12.471], [8.186, 6.522, 14.672], [1.427, 7.43, 13.078], [5.984, 6.735, 15.235], [4.666, 3.564, 19.206], [0.902, 3.556, 14.484], [9.143, 2.77, 13.921], [3.581, 8.866, 12.566], [6.39, 3.189, 17.547], [2.623, 0.755, 12.149]]}, "run_times": ["melt and quench of 2 cells with the learned potential PET-MAD, 64 runs (164 atoms): 2,354 to 4,982 s each on 4 vCPUs (AMD EPYC, Intel Xeon).", "r²SCAN relaxation in VASP, 128 runs (164 atoms): 1,077 to 14,718 s each on 16 vCPUs (AMD EPYC, Intel Xeon).", "HSE06 single point in VASP, 4 runs (164 atoms): 1,086 to 1,858 s each on 16 vCPUs (AMD EPYC)."]}